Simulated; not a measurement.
{"formula": "ScHf6N8", "space_group": "Fm-3m", "property": "surface energy and work function", "of": {"face": "(1 1 1)", "termination": "half a plane of Hf, with 4 N at 1.32 Å beneath it as cut"}, "method": {"name": "r²SCAN on a slab", "program": "dft", "known_error": "In our r²SCAN tests, work functions were 0.2 eV too low on average and up to 0.7 (37 faces of 16 crystals), and five elements' mean surface energies within 21% of measurement; compounds' are untested."}, "notes": ["The surface stress is rough: in our test on one face of a metal, it went from 0.8 to 1.9 N/m with the mesh and the thickness.", "The cut leaves half of one plane on each side, and a face that ends in a whole plane can have very different values.", "The cut breaks 28.7 Hf–Hf (3.17 Å), 25.8 Hf–N (2.24 Å) and 8.6 Sc–Hf (3.17 Å) bonds per nm², for the two new faces together.", "The slab is bare and stoichiometric. A learned potential (PET-OMat) chose its cut and starting positions, from which r²SCAN relaxed it. A reconstruction may have been missed, and no other thickness was tried.", "The values leave out spin–orbit coupling."], "values": {"surface_energy_J_per_m2": 2.7, "work_function_eV": 3.48, "tensile_surface_stress_averaged_over_directions_N_per_m": -1.0, "outer_atoms_move_out_from_slab_middle_A": {"Hf": -0.22}}, "structure": {"cell": {"a": 8.97}, "sites": [["Sc", "4a", 0, 0, 0], ["Hf", "24d", 0, 0.25, 0.25], ["N", "8c", 0.25, 0.25, 0.25], ["N", "24e", 0.2425, 0, 0]], "relaxed_in": "r²SCAN", "starting_structure": "a calculated one from the Alexandria database", "slab": {"atoms": 60, "thickness_A": 10.4, "surface_cell": {"a": 6.34, "b": 10.99, "gamma": 90.0}}}, "ground_state": {"method": "r²SCAN", "program": "dft", "energy_above_hull_meV_per_atom": 28, "magnetic_order": "none"}, "run_times": {"this_property": ["The learned potential PET-OMat, first guess at the structure, which DFT may not use (15 atoms): 9 s on 4 vCPUs (AMD EPYC).", "The learned potential PET-OMat, screening and relaxations of candidate slabs, 3 runs (at most 112 atoms): from 37 s (1 face) to 89 s (8 faces) on 16 vCPUs, summing to 3.1 min.", "r²SCAN relaxation in a fixed cell (45 atoms, 36 k-points, cell with vacuum, 5 steps): 39 s on 16 vCPUs (AMD EPYC).", "r²SCAN single point (45 atoms, 81 k-points, cell with vacuum): 39 s on 16 vCPUs (AMD EPYC).", "r²SCAN single point (15 atoms, 1,215 k-points): 1.9 min on 4 vCPUs (Intel Xeon 6975P-C).", "r²SCAN relaxation in a fixed cell, 2 runs (60 atoms, cell with vacuum): 83 s (30 k-points, 5 steps) and 2.3 min (24 k-points, 6 steps) on 16 vCPUs (AMD EPYC).", "r²SCAN single point, 3 runs: from 88 s (60 atoms, 45 k-points, cell with vacuum) to 2.3 min (30 atoms, 585 k-points) on 16 vCPUs (AMD EPYC), summing to 5.4 min.", "r²SCAN single point (15 atoms, 1,323 k-points): 4.6 min on 4 vCPUs (Intel Xeon).", "Together these used 4.0 vCPU-hours.", "These runs were for 3 cuts of its faces together."]}}